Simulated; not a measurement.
{"formula": "CsAgO", "space_group": "I4/mmm", "property": "lattice thermal conductivity", "of": {"temperature_K": 600}, "method": {"name": "the phonons' Boltzmann equation with three-phonon, four-phonon and isotope scattering, and wave-like tunnelling between branches, on forces from r²SCAN+rVV10", "program": "The DFT code, phono3py 4.13 and FourPhonon 1.3, with our own scripts for the force constants", "known_error": "In our tests near 300 K, some in PBEsol, crystals that were too anharmonic for this method or had imaginary modes came out at 0.3 to 4 times the measured value."}, "notes": ["Wavevectors q are in the reciprocal axes of the conventional cell.", "The remaining notes are on the crystal's structure and ground state.", "A measured crystal that otherwise matches it is reported with a distortion to a lower symmetry, which the calculated one lacks.", "r²SCAN+rVV10 puts Cu's and Ag's filled d levels too high, so such a compound's gap is typically 0.8 to 1.5 eV too narrow, and can close."], "caution": "Some of these results are doubtful; see the notes after them.", "structure": {"cell": {"a": 10.131, "c": 6.129}, "sites": [["Cs", "8i", 0.3036, 0, 0], ["Ag", "8h", 0.3572, 0.3572, 0], ["O", "8j", 0.2144, 0.5, 0]], "relaxed_in": "r²SCAN+rVV10", "starting_structure": "a measured one from the Crystallography Open Database"}, "values": {"conductivity_W_per_m_K": null}, "ground_state": {"method": "r²SCAN+rVV10", "program": "dft", "energy_above_hull_meV_per_atom": 0, "magnetic_order": "none"}, "notes_on_the_results": {"notes": ["The conductivity isn't settled, since in displacements as large as thermal motion's at 600 K the cubic forces are 35.6% of the harmonic ones, and we trust force constants of the lattice at rest only up to 30%. The fitted force constants give no imaginary phonon.", "Its phonons' widths are on average 8.6% of their frequencies, where we trust this perturbation theory only up to 8%. Without four-phonon scattering, whose calculated rates are unsure once they are so high, the mean width would be 5.6%. The solution itself came to 0.79 W/(m K), as a mean over directions. That and the figures below may be far off, and count as no values. In our tests, crystals that were too anharmonic mostly came out at 0.4 to 0.9 times their measured conductivities, but CuI at 4 times. The force constants were fitted to the forces in 76 randomly displaced supercells, with Born charges found by perturbation theory with r²SCAN.", "By direction, the solution came to 0.78 W/(m K) in the plane of a and b, and 0.81 along c.", "The heat capacity is 1.54 MJ/(m³ K). In displacements as large as classical thermal motion's, the cubic forces are 36% of the harmonic ones. The strongest bonds set that figure, which says little of a loosely held atom. Over all the modes, most of which carry little heat, the phonons' widths are on average 8.6% of their frequencies, and would be 5.6% without four-phonon scattering. Four-phonon collisions make 18% of the scattering of those that carry the heat.", "Half of the heat is carried by phonons below 29 cm⁻¹, and nine tenths below 65, in a spectrum that reaches 543 and whose widest gap runs from 276 to 440. Half is carried by free paths of over 7.6 nm, in modes that hold 1.8% of the heat capacity. Half is carried by phonons that are faster than 1.3 km/s, and half by those that live longer than 5.2 ps. These medians follow whichever modes still carry the heat, so more scattering can raise them.", "By frequency, in steps of 10 cm⁻¹ from zero, the shares of the heat are 9, 21, 23, 16, 13, 7, 4, 2 and 1%, with 4% above 90. By branch, counted from the lowest at each wavevector, the first 6 carry 26, 21, 23, 6, 6 and 4%, and the other 30 together 15%.", "These are the 8 modes with the largest shares of the heat on this mesh of 882 wavevectors, each with its number of equivalent wavevectors, its frequency, speed and lifetime, and their joint share: branch 3 at q = (1/7, 0, 0), ×4, 13 cm⁻¹, 2.7 km/s, 31 ps, 3.7%; branch 1 at q = (1/7, 0, 0), ×4, 5 cm⁻¹, 1.0 km/s, 170 ps, 2.9%; branch 3 at q = (1/7, 0, 1/9), ×8, 21 cm⁻¹, 2.8 km/s, 9.5 ps, 2.5%; branch 3 at q = (1/7, 1/7, 1/9), ×8, 23 cm⁻¹, 2.5 km/s, 9.2 ps, 1.7%; branch 1 at q = (1/7, 1/7, 1/9), ×8, 12 cm⁻¹, 1.4 km/s, 32 ps, 1.7%; branch 2 at q = (1/7, 1/7, 0), ×4, 10 cm⁻¹, 1.5 km/s, 47 ps, 1.4%; branch 3 at q = (2/7, 1/7, 1/9), ×16, 31 cm⁻¹, 2.3 km/s, 5.8 ps, 1.4%; branch 1 at q = (1/7, 0, 1/9), ×8, 9 cm⁻¹, 1.3 km/s, 22 ps, 1.3%. The modes nearest Γ also stand for the longer waves that the mesh misses, so their shares, and those of the lowest frequencies, depend on the mesh. The four-phonon rates are sampled at random, so the lifetime and share of a mode that is scattered mostly that way can be far off.", "It would be 19% higher without four-phonon scattering, the same with one isotope of each element, and 1% higher by relaxation times. Tunnelling between modes gives 24% of it, or 0.19 W/(m K), which is left out of the shares of the heat above. Our own correction for the longest sound waves, which phono3py's mesh samples poorly, gives 7% of the conductivity. In grains of 100 nm, whose walls scatter every phonon, it is 0.70 W/(m K), or 89% as much. That includes 0.19 W/(m K) of tunnelling, which was calculated again with the walls' scattering added to the modes' widths. Of the heat in those grains, tunnelling aside, half is carried below 31 cm⁻¹ and nine tenths below 68, and the lowest three branches carry 64%. With tunnelling, the conductivity within such a grain is 0.68 W/(m K) along a, 0.68 along b and 0.73 along c. Tunnelling isn't calculated again for the mean values without four-phonon scattering and with one isotope of each element, but is held at 0.19 W/(m K).", "By the fitted force constants, the lowest optical mode at Γ is 34 cm⁻¹, moving the atoms mostly along c, with 46% of its kinetic energy on Ag and 45% on Cs; and the lowest mode of the waves that double the cell, at q = (1/2, 1/2, 0), is 21 cm⁻¹, moving the atoms mostly along c, with 59% of its kinetic energy on Cs and 33% on Ag. Under 40 cm⁻¹ the fit can be off by tens of cm⁻¹, and can hide a weak instability. A mode can be low because its atoms are heavy, so these shares needn't show which atom is held most loosely.", "At 600 K its phonons are strongly damped. Heat then also shifts their frequencies, which is left out, and can change the value by a third or more.", "A separate calculation of its harmonic spectrum, by frozen waves, found no imaginary mode at its own wavevectors.", "The remaining notes are on the crystal's structure and ground state.", "The crystal's relaxation began in space group I4/m with 12 atoms in the primitive cell, and ended within 0.03 Å of the higher symmetry of space group I4/mmm.", "Learned potentials relaxed some other structures of this formula and put them higher, and DFT didn't calculate them, so one may still be lower."]}, "run_times": {"this_property": ["Drawing of randomly displaced supercells: 1 s on 4 vCPUs (Intel Xeon).", "r²SCAN+rVV10 single point, 80 runs: from 7 s (36 atoms, 6 k-points) to 28 s (60 atoms, 12 k-points) on 16 vCPUs (AMD EPYC), summing to 24 min.", "r²SCAN DFPT permittivity and Born charges with their ground state (12 atoms, 45 k-points, further k-points of its own for the field's response): 19 s on 16 vCPUs (AMD EPYC).", "phono3py and FourPhonon, phonon Boltzmann transport with three-phonon scattering and randomly sampled four-phonon processes, after a fit of force constants to given forces (12 atoms, 882 three-phonon q-points): 4.4 min on 16 vCPUs (AMD EPYC).", "Together these used 7.5 vCPU-hours."]}}